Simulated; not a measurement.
{"formula": "Cd2GeP4", "space_group": "Pnma", "property": "orbital make-up of the electronic states", "method": {"name": "r²SCAN, with Löwdin's projections of the states", "program": "our DFT code", "known_error": "In our tests on 61 crystals, our DFT code and VASP agreed within 0.05 eV on a centre and 1 point on a share nine times in ten, but another choice of orbitals often changes a share by 10 to 60% of itself, and typically moves a centre by 0.1 eV, or by 0.3 for an early metal's d and 0.7 for a metal's p."}, "notes": ["Our DFT code projects the states on free atoms' orbitals, made orthogonal by Löwdin's method, and our own script averages over energy, so counts and shares are approximate.", "A shell's centre is the mean energy of the middle 80% of its filled states, over all its element's atoms, and its marks are the means around their 10% and 90% points. Its count includes its share of the bonds, so a formally empty shell has one too.", "In our tests against measurement (in arXiv:1505.05245 and arXiv:2007.11150), r²SCAN put the d states of Zn and Cd 1.6 to 3.2 eV too high.", "Energies are from the valence-band top, and states are counted down to −17 eV. A shell may have gaps between its marks, so its centre is a mean and needn't be a level. Weight in a distant band can pull a mark far out, and the centre too.", "The shares of the highest filled and the lowest empty state are means over any states that are degenerate with them. Those within 0.3 eV can differ, since a flatter band nearby can outweigh that state.", "The rest of the states lies in shells that aren't named, such as most elements' outer s, or in no orbital, as between the atoms. Most metals' empty p shells aren't projected on, so their neighbours' counts and shares take in part of that weight."], "structure": {"cell": {"a": 7.056, "b": 7.043, "c": 12.35}, "sites": [["Cd", "8d", 0.0914, 0.0185, 0.1331], ["Ge", "4c", 0.418, 0.25, 0.9206], ["P", "4c", 0.0959, 0.25, 0.4168], ["P", "4c", 0.0992, 0.25, 0.9621], ["P", "8d", 0.0433, 0.5151, 0.6708]], "relaxed_in": "r²SCAN", "starting_structure": "a guess, made by putting other elements into another crystal's structure, and relaxing or resizing it with learned potentials"}, "values": {"filled_shells": {"Cd 4d": {"electrons_per_atom": 10.0, "centre_eV": -8.95, "lower_mark_eV": -9.3, "upper_mark_eV": -8.4}, "Ge 4s": {"electrons_per_atom": 1.3, "centre_eV": -9.99, "lower_mark_eV": -13.6, "upper_mark_eV": -5.5}, "Ge 4p": {"electrons_per_atom": 2.4, "centre_eV": null, "lower_mark_eV": null, "upper_mark_eV": -2.1}, "P 3p": {"electrons_per_atom": 3.9, "centre_eV": -3.53, "lower_mark_eV": -8.2, "upper_mark_eV": -1.2}}, "shares_within_0.3_eV_of_the_valence_band_top_percent": {"P 3p": 81, "Ge 4p": 4, "Cd 4d": 3, "Ge 4s": 1, "the rest": 11}, "shares_within_0.3_eV_of_the_conduction_band_bottom_percent": {"P 3p": 39, "Ge 4s": 13, "Ge 4p": 8, "Cd 4d": 1, "the rest": 39}, "shares_of_the_highest_filled_state_percent": {"P 3p": 84, "Cd 4d": 5, "the rest": 12}, "shares_of_the_lowest_empty_state_percent": {"P 3p": 41, "Ge 4s": 18, "Ge 4p": 6, "Cd 4d": 1, "the rest": 35}}, "ground_state": {"method": "r²SCAN", "program": "our DFT code", "energy_above_hull_meV_per_atom": 31, "magnetic_order": "none"}, "notes_on_the_results": {"notes": ["Part of Ge 4p lies far down, among the s bands, which pull its lower mark down to −11.8 eV, and can pull its centre too, which comes out at −5.52 eV, so neither is given as a value.", "The remaining notes are on the crystal's structure and ground state.", "At its size, the gap in r²SCAN is typically 20 to 40% too narrow, by our tests, and can be under half the real one."]}, "run_times": {"this_property": ["Our DFT code, r²SCAN single point with density of states (28 atoms, 48 k-points, 320-point k-mesh for the density of states): 52 s on 16 vCPUs (AMD EPYC)."]}}